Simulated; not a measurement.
{"formula": "BaZn(CO3)2", "space_group": "R-3", "property": "Bader charges", "method": {"name": "r²SCAN, with Bader's analysis of the density", "program": "our DFT code", "known_error": "In our tests on over 100 crystals, our DFT code's and VASP's mean charges of an element differed by 0.01 e in the median, and by about 0.3 e at most, in perchlorates, where our DFT code's match a calculation with all the electrons."}, "notes": ["A Bader charge is not an oxidation state: in a salt it's usually smaller, and in an alloy it also counts how the atoms share the space.", "Our own script averages the atoms' charges, and gives any maximum of the density on a bond between two like atoms of a non-metal or metalloid to those atoms.", "The remaining notes are on the crystal's structure and ground state.", "The gap in r²SCAN is typically 20 to 30% too narrow, by our tests."], "values": {"mean_charges_e": {"Ba": 1.7, "Zn": 1.49, "C": 2.36, "O": -1.32}, "mean_basin_volumes_Å3": {"Ba": 23.9, "Zn": 8.6, "C": 3.4, "O": 14.1}}, "structure": {"cell": {"a": 5.015, "c": 17.078}, "sites": [["Ba", "3a", 0, 0, 0], ["Zn", "3b", 0, 0, 0.5], ["C", "6c", 0, 0, 0.2378], ["O", "18f", 0.0442, 0.4673, 0.9069]], "relaxed_in": "r²SCAN", "starting_structure": "a calculated one, made by putting other elements into a structure from the Materials Project or the Crystallography Open Database and relaxing it with the learned potential PET-OMat"}, "ground_state": {"method": "r²SCAN", "program": "our DFT code", "energy_above_hull_meV_per_atom": 25, "magnetic_order": "none"}, "run_times": {"this_property": ["Our DFT code, r²SCAN single point with Bader charges (10 atoms, 320 k-points): 14 s on 4 vCPUs (AMD EPYC)."]}}